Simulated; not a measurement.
{"formula": "K2NaHTe", "space_group": "P4/mmm", "property": "electric field gradients and quadrupole couplings", "method": {"name": "r²SCAN+rVV10", "program": "dft", "known_error": "In our tests on 74 crystals, 83 quadrupole couplings of various elements lay typically 10% from the measured ones, and within 25% four times in five, though small ones can be far off."}, "notes": ["The gradients are for atoms at rest. Vzz is the tensor's principal value of largest size. A coupling is the size of eQVzz/h, for the isotope's tabulated quadrupole moment Q (Stone, IAEA, INDC(NDS)-0833, 2021).", "Spin–orbit coupling is left out, which can move the gradients at and beside Te. In our tests it moved some heavy elements' by next to nothing, and Bi's in Bi₂Se₃ by over half.", "Our tests had no ²H.", "The remaining notes are on the crystal's structure and ground state.", "The gap in r²SCAN+rVV10 is typically 20 to 30% too narrow, by our tests.", "With spin–orbit coupling a gap in r²SCAN+rVV10 is usually too narrow, so it needn't be nearer the real one than the gap without."], "structure": {"cell": {"a": 5.225, "c": 4.961}, "sites": [["K", "2e", 0, 0.5, 0.5], ["Na", "1a", 0, 0, 0], ["H", "1b", 0, 0, 0.5], ["Te", "1c", 0.5, 0.5, 0]], "relaxed_in": "r²SCAN+rVV10", "starting_structure": "a calculated one from the Alexandria database"}, "values": {"sites": {"K": {"Vzz_1e21_V_per_m2": -1.04, "asymmetry": 0.09, "isotope": "39K", "quadrupole_coupling_size_MHz": 1.51, "highest_NQR_line_MHz": 0.758}, "Na": {"Vzz_1e21_V_per_m2": -0.94, "asymmetry": 0.0, "Vzz_axis": "along c (towards a neighbouring H)", "isotope": "23Na", "quadrupole_coupling_size_MHz": 2.36, "highest_NQR_line_MHz": 1.18}, "H": {"Vzz_1e21_V_per_m2": -0.03, "asymmetry": 0.0, "isotope": "2H", "quadrupole_coupling_size_MHz": 0.0021, "highest_NQR_line_MHz": 0.0015}, "Te": {"Vzz_1e21_V_per_m2": -11.8, "asymmetry": 0.0}}}, "ground_state": {"method": "r²SCAN+rVV10", "program": "dft", "energy_above_hull_meV_per_atom": 46, "magnetic_order": "none"}, "run_times": {"this_property": ["r²SCAN+rVV10 single point with electric field gradients (5 atoms, 250 k-points): 10 s on 4 vCPUs (Intel Xeon)."]}}